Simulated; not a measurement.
{"formula": "Sc8CoSn2", "space_group": "Immm", "property": "electric field gradients and quadrupole couplings", "method": {"name": "r²SCAN", "program": "dft", "known_error": "In our tests on 74 crystals, none a known magnet or with a U, 83 quadrupole couplings lay typically 10% from the measured ones, but small ones can be far off, and in four salts with nearly degenerate d orbitals Fe's Mössbauer splittings were mostly 1.6 to 3 times too large."}, "notes": ["The gradients are for atoms at rest. Vzz is the tensor's principal value of largest size. A coupling is the size of eQVzz/h, for the isotope's tabulated quadrupole moment Q (Stone, IAEA, INDC(NDS)-0833, 2021). A site's number counts its element's sites in the structure's order.", "Spin–orbit coupling is left out, which can move the gradients at and beside Sn. In our tests it moved some heavy elements' by next to nothing, and Bi's in Bi₂Se₃ by over half.", "The gradients are those of the magnetic state, whose order, uneven filling of the orbitals or slight distortion can give a site a gradient or an asymmetry that the structure's symmetry forbids. Where it makes a site's atoms differ, the largest is given. An NQR line leaves out the hyperfine field of that order, which would split it.", "The remaining notes are on the crystal's structure and ground state.", "r²SCAN puts the magnetic metals Cr, Fe and Co too low in energy beside many of their compounds, so one that has been made can seem unstable, most of all where that element is among its competing phases.", "r²SCAN can give a metal moments that are too large, or that the real one lacks, and can choose the wrong order."], "caution": "Some of these results are doubtful; see the notes after them.", "values": {"sites": {"Sc1": {"Vzz_1e21_V_per_m2": 1.11, "asymmetry": 0.12, "Vzz_axis": "along b (towards a neighbouring Sc)", "isotope": "45Sc", "quadrupole_coupling_size_MHz": 5.88, "highest_NQR_line_MHz": 1.26}, "Sc2": {"Vzz_1e21_V_per_m2": -1.6, "asymmetry": 0.99, "isotope": "45Sc", "quadrupole_coupling_size_MHz": 8.53, "highest_NQR_line_MHz": 1.63}, "Sc3": {"Vzz_1e21_V_per_m2": -2.93, "asymmetry": 0.7, "Vzz_axis": "towards a neighbouring Co", "isotope": "45Sc", "quadrupole_coupling_size_MHz": 15.6, "highest_NQR_line_MHz": 3.16}, "Co": {"Vzz_1e21_V_per_m2": 5.03, "asymmetry": 0.43, "isotope": "59Co", "quadrupole_coupling_size_MHz": 51.1, "highest_NQR_line_MHz": 10.7}, "Sn": {"Vzz_1e21_V_per_m2": -4.83, "asymmetry": 0.03}}}, "structure": {"cell": {"a": 5.065, "b": 6.464, "c": 14.774}, "sites": [["Sc", "4g", 0, 0.2428, 0], ["Sc", "4i", 0, 0, 0.1899], ["Sc", "8l", 0, 0.2414, 0.3745], ["Co", "2b", 0, 0.5, 0.5], ["Sn", "4j", 0.5, 0, 0.3148]], "relaxed_in": "r²SCAN", "starting_structure": "a calculated one from the Alexandria database"}, "ground_state": {"method": "r²SCAN", "program": "dft", "energy_above_hull_meV_per_atom": 64, "magnetic_order": "ferrimagnetic"}, "notes_on_the_results": {"notes": ["At Co and Sn, a coarser mesh of k-points may change the gradient by up to a quarter, or by 0.04 × 10²¹ V/m² where it is small.", "Where the asymmetry is near 1, Vzz's sign and axis say little."]}, "run_times": {"this_property": ["r²SCAN single point with electric field gradients, 2 runs (11 atoms, spin-polarised): 58 s (432 k-points) and 90 s (960 k-points) on 16 vCPUs (AMD EPYC)."]}}